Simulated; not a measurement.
{"material": "amorphous Ge₃₉Ga₃₀Se₃₁", "nominal_atomic_percent": {"Ga": 30.0, "Ge": 39.0, "Se": 31.0}, "how_its_cells_were_made": "A learned potential (a NEP) cooled 6 melts of about 100 atoms (starting temperature 1200 K) at 0.7 K/ps, under 0.3 GPa, and another, PET-MAD, annealed them. VASP, in r²SCAN+rVV10 without spin, then relaxed each glass's atoms and volume at 0 K. The melts were cooled under a load, which was chosen to bring six trial glasses near their measured densities. So fast a quench leaves more disorder than a real glass has, and the composition may really crystallise or unmix.", "cell": "Number 5 of 6. One cell's values scatter about the glass's.", "atoms_in_the_cell": {"Ga": 30, "Ge": 39, "Se": 31}, "structure": {"method": "A learned potential's quench, last relaxed in r²SCAN+rVV10 by our DFT code.", "cubic_cell_side_angstrom": 13.43, "positions_angstrom": {"Ga": [[12.44, 4.56, 8.64], [8.93, 8.61, 8.42], [3.3, 7.41, 10.68], [6.47, 11.33, 0.99], [3.04, 8.66, 6.84], [12.07, 11.74, 6.62], [4.51, 6.68, 7.1], [7.41, 2.96, 3.8], [13.22, 8.48, 9.46], [0.01, 5.52, 11.9], [6.06, 1.65, 7.29], [0.31, 3.04, 1.86], [3.29, 2.04, 4.19], [11.27, 10.72, 2.83], [0.62, 12.14, 4.01], [5.47, 8.9, 4.01], [4.14, 4.66, 1.01], [12.38, 10.64, 8.77], [1.27, 5.27, 8.16], [4.95, 12.61, 3.89], [0.91, 1.77, 7.32], [5.43, 8.86, 13.04], [2.34, 7.84, 1.31], [11.91, 7.07, 5.94], [3.91, 0.82, 0.25], [5.7, 11.01, 7.99], [11.94, 6.72, 1.8], [2.53, 11.34, 10.02], [9.02, 2.72, 10.51], [10.13, 11.36, 12.25]], "Ge": [[10.77, 1.12, 9.89], [8.75, 4.76, 6.88], [6.67, 9.14, 9.16], [7.72, 11.55, 12.36], [3.87, 12.56, 11.72], [12.09, 6.43, 10.12], [8.54, 4.86, 9.36], [6.89, 1.93, 11.54], [11.36, 9.19, 12.65], [9.2, 12.82, 8.73], [9.71, 8.33, 6.08], [4.36, 2.98, 8.42], [7.79, 6.01, 12.63], [12.94, 2.29, 9.29], [8.34, 6.48, 5.06], [9.77, 6.88, 9.91], [9.17, 7.91, 12.0], [1.08, 4.69, 3.57], [0.31, 13.14, 12.06], [1.79, 3.36, 5.55], [7.23, 9.33, 11.52], [5.32, 7.17, 9.32], [5.79, 0.04, 1.8], [6.72, 13.12, 8.69], [7.33, 2.99, 0.34], [0.11, 11.01, 0.1], [8.36, 5.07, 3.0], [6.24, 13.04, 11.12], [2.28, 10.35, 1.23], [4.23, 10.89, 13.39], [2.84, 11.32, 3.42], [3.48, 2.96, 12.56], [1.16, 2.08, 11.38], [8.82, 10.56, 5.11], [6.59, 5.24, 1.21], [6.48, 5.42, 10.55], [5.11, 3.42, 10.74], [10.51, 4.68, 1.83], [3.29, 4.63, 6.98]], "Se": [[9.68, 12.56, 6.33], [0.25, 7.16, 0.22], [0.35, 12.46, 9.68], [8.14, 2.44, 6.09], [3.95, 6.97, 13.04], [6.35, 10.79, 5.37], [13.15, 0.28, 5.67], [7.97, 1.32, 2.04], [10.04, 10.7, 9.6], [3.06, 9.08, 4.38], [5.08, 3.38, 3.4], [10.59, 8.74, 1.61], [13.22, 6.79, 3.86], [1.69, 9.2, 10.94], [13.05, 3.34, 12.95], [9.49, 4.02, 12.96], [2.03, 1.17, 2.14], [3.22, 11.0, 7.66], [9.11, 11.71, 3.08], [0.68, 7.64, 7.22], [2.85, 1.15, 8.76], [6.65, 8.98, 1.94], [2.08, 5.31, 10.56], [11.44, 2.69, 2.7], [11.22, 0.17, 12.13], [12.57, 10.14, 4.78], [3.04, 5.98, 2.83], [11.22, 4.67, 6.48], [4.36, 0.47, 5.78], [12.64, 12.48, 1.96], [5.93, 6.76, 5.03]]}}, "density": {"method": "The volume that VASP's r²SCAN+rVV10 gave after the learned potential's quench.", "known_error": "It was about 4% under the measured density in 32 chalcogenide glasses and films.", "g_per_cm3": 5.05}, "thermal_conductivity": {"method": "Calculated by the harmonic theory of Allen and Feldman, in r²SCAN+rVV10 without spin, by our plane-wave PAW DFT code. That relaxed the cell's atoms again at its volume, to 0.003 eV/Å, and found its force constants by perturbation theory, at 420 eV and Γ. They were interpolated to 4×4×4 wavevectors. The long-ranged forces of the Born charges are left out in this cell, where the filled and empty levels at that k-point, which may be a defect's, lie within 0.5 eV, and the levels there are smeared by 0.05 eV. A mode's diffusivity sums its couplings to the others by the heat flux, and we gave that sum's delta function a Gaussian's standard deviation of 0.52 meV, which is four spacings of the lower half of the modes. The modes have Bose–Einstein statistics, and the structure is frozen at every temperature. Anharmonicity, the long free paths of sound waves, any electrons' heat and a film's interfaces are left out.", "known_error": "It usually reads low, and it failed its check on changes. For about 35 chalcogenide glasses and films at room temperature, it gave a median of about 0.75 of the measured value, and 0.6 to 1.15 for eight in ten. Most bulk selenides read about 0.7, as did Ge₂Sb₂Te₅, the best-measured film, while one laboratory's films and two Te-rich glasses mostly read high. It followed the changes among bulk Ge–Ga–Se glasses, but among like tellurides it did worse than assuming none. Other temperatures are unchecked, and many such glasses soften or crystallise below 600 K.", "at_300_k_w_per_m_k": 0.301, "along_x_y_and_z_at_300_k_w_per_m_k": [0.303, 0.293, 0.308], "by_temperature_w_per_m_k": {"100 K": 0.255, "150 K": 0.281, "200 K": 0.292, "250 K": 0.298, "300 K": 0.301, "400 K": 0.305, "500 K": 0.306, "600 K": 0.307}}, "run_times": ["r²SCAN+rVV10 relaxation, perturbation theory and Allen–Feldman sums in our DFT code (100 atoms): 2,629 s on 16 vCPUs (AMD EPYC)."]}